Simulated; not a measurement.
{"formula": "Ba3Mo2O7", "space_group": "Fmmm", "property": "a calculation that gave no result", "of": {"calculation": "magnetocrystalline anisotropy", "settings": {"functional": "r2SCAN", "self-consistent": false}}, "method": {"name": "magnetocrystalline anisotropy, for the crystal as relaxed in r²SCAN+U (U = 2.7 eV on Mo)", "program": "dft"}, "notes": ["The remaining notes are on the crystal's structure and ground state.", "The gap in r²SCAN+U may be too narrow, but a U on Mo or W can also open a gap in a crystal that is really a metal.", "r²SCAN+U can choose the wrong magnetic order, or give one to a crystal that really has none.", "With a U, an order of the d orbitals can distort a crystal far more than it really does."], "caution": "The crystal's structure or ground state is in some doubt; see the notes after the results.", "structure": {"cell": {"a": 5.745, "b": 5.903, "c": 21.301}, "sites": [["Ba", "4a", 0, 0, 0], ["Ba", "8i", 0, 0, 0.1829], ["Mo", "8i", 0, 0, 0.4039], ["O", "4b", 0, 0, 0.5], ["O", "8i", 0, 0, 0.3102], ["O", "16j", 0.25, 0.25, 0.0953]], "relaxed_in": "r²SCAN+U (U = 2.7 eV on Mo)", "starting_structure": "a calculated one, made by putting other elements into a structure from the Materials Project or the Crystallography Open Database and relaxing it with the learned potential PET-OMat"}, "ground_state": {"method": "r²SCAN+U", "program": "dft", "energy_above_hull_meV_per_atom": 21, "magnetic_order": "antiferromagnetic", "kind_of_order_is_decided_in_this_method": false}, "notes_on_the_results": {"notes": ["The anisotropy is not settled, since r²SCAN loses the gap that the crystal has in its ground state. The finest k-mesh has 140 points, with a smearing of 0.1 eV.", "The remaining notes are on the crystal's structure and ground state.", "The crystal's relaxation began in space group I4/mmm with 12 atoms in the primitive cell, and didn't keep that symmetry.", "The crystal lies 21 meV per atom above another structure of this formula, one built by analogy in space group I4/mmm.", "The magnetic order is undecided, since a last start reached a state below the one that is given, and no other orders were tried there.", "Against the structure on which the magnetic orders were first compared, the lowest one's relaxation strains the crystal by up to 2.5% and shifts atoms by up to 0.05 Å.", "The magnetic order is in doubt, since the runs that ranked the orders may have filled the orbitals differently.", "Relaxed from bonds that are long and short in turn from ion to ion, which the starting structure's symmetry forbids, the crystal reaches a state with opposed spins that lies 80 meV per Mo below the state that is given, with a gap of about 0.9 eV. That shifts atoms by up to 0.05 Å, and the gain includes any tilts or other moves that come with it. So it would distort, and the values are the undistorted crystal's."]}, "run_times": {"this_calculation": ["r²SCAN single point with force-theorem magnetic anisotropy, stopped by an error (24 atoms, 60 k-points, spin-polarised): 38 s on 16 vCPUs (AMD EPYC).", "r²SCAN single point, 4 runs (24 atoms, spin-polarised): from 19 s (60 k-points) to 52 s (140 k-points) on 16 vCPUs (AMD EPYC), summing to 2.1 min.", "pymatgen, Ewald sums of magnetic dipoles: 1 s on 4 vCPUs (AMD EPYC).", "Together these used 44 vCPU-minutes."]}}